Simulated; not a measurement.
{"formula": "GaAs", "crystal": "GaAs", "space_group": "F-43m", "property": "how much a point defect lowers the lattice thermal conductivity", "of": {"defect": "Mo between the atoms", "charge": 0, "unpaired_electrons": 0, "masses_amu": {"Mo": 96.0}, "1e20_per_cm3_as_percent_of_the_atoms": 0.23}, "series": ["Defects between the atoms in GaAs, at a charge of 0, as scatterers of heat", "Mo between the atoms in GaAs, at each charge, as a scatterer of heat", "Mo between the atoms in different crystals, at a charge of 0, as a scatterer of heat"], "method": {"programs": "VASP 6.6.1 for the forces, phono3py 4.13 for three-phonon scattering and the Boltzmann equation, FourPhonon 1.3 for four-phonon scattering, and our own scripts for the sum over the three lowest branches, isotope scattering (by Tamura's formula), relaxations, force constants and T-matrix", "steps": ["The defect's spin and starting structure were taken from a separate search of ours in VASP, among several structures. By that search's energies in r²SCAN, set against HSE06's band edges, this is its stable charge for Fermi levels from 0.76 to 1.36 eV above the valence-band top, in a gap of 1.36 eV.", "It was relaxed in r²SCAN in supercells of 64 and 216 sites, and from r²SCAN's structure in HSE06 and in PBEsol in 64, each at that method's own lattice constants. Since one k-point can distort a defect in the small supercell, r²SCAN relaxed it there with 4 symmetric ones, and the force that one alone then leaves was taken out of the other two methods' relaxations. Its distances and stretching constants are given for the large supercell in r²SCAN, and for the small one in the other two.", "In each of those, force constants were calculated for the guest and its first neighbours, and for any far-moved or spin-bearing atoms and their neighbours, by moves of ±0.02 Å, with symmetry used for equivalent atoms. HSE06 and PBEsol take the change from the small supercell to the large one from r²SCAN. Further out, to about 11 Å, the change in the force constants comes from the defect's strain and the pure crystal's third-order constants.", "Each phonon's rate of scattering is the T-matrix's, which holds to all orders for one defect in an endless crystal (after Mingo and others, 2010). It's averaged over the defect's orientations, multiplied by the concentration, and added to the phonon's other rates. A rate that is given for a frequency is a weighted mean over the phonons within about 12% of it, each scaled to it as the fourth power (or within about 20% and as the square, for the pure crystal's). So near a sharp resonance it can be far from the rate at that very frequency. Mass and bonds interfere, so their separate parts don't add up to the whole. A resonance here is a frequency at which one scattering channel's phase shift rises through an odd multiple of π/2, where that channel scatters as strongly as it can. It may be sharp or very broad, and is counted only if the shift goes on by at least 0.1π before it falls back. The shifts are found with the crystal's spectrum smoothed over about 0.2% of its highest frequency, so a resonance that needs a sharper feature of that spectrum, such as a flat band's edge, isn't counted. In 200 tests on coarser grids of frequencies and wavevectors, 96% gave the same result within 3%. In the others the lowest resonance moved by up to 60%, or was found on only one grid.", "The pure crystal was relaxed in each method, at 0 K and with no thermal expansion. HSE06's was relaxed in r²SCAN with the hybrid's change in the forces and stress added, as found in a supercell of 64 atoms.", "Its harmonic force constants come from moving each atom by ±0.02 Å, in r²SCAN in a supercell of 216 atoms. HSE06's and PBEsol's are those, plus the method's own difference from r²SCAN in 64 atoms. Each supercell has one k-point, away from Γ, and a cutoff of 420 eV. The host's Ga has its d shell in the PAW core. The dipoles' long-range part has VASP's Born charges in PBEsol, and the electronic permittivity in r²SCAN from our DFT code. It's multiplied by 1.01 in HSE06 and 0.88 in PBEsol, as fitted to their distant force constants.", "Its third- and fourth-order constants were fitted to the forces in small, randomly shaken supercells, in r²SCAN and in PBEsol. HSE06 has no fit of its own. It takes r²SCAN's, with the third order multiplied by 1.03, the ratio of the two methods' cubic forces in one shaken supercell.", "The conductivity is the lattice's alone, with three-phonon, four-phonon and natural isotope scattering, and is a mean over directions unless one is named. Relaxation times were summed over a mesh of 29,791 wavevectors, except in the three lowest branches, which our own script summed over 6,000 distinct ones that crowd towards Γ. There the three- and four-phonon rates are interpolated, with the three-phonon ones near Γ calculated on meshes two and four times as fine. For longer waves than were calculated, both are taken to fall as the square of the frequency. What the full solution of the Boltzmann equation adds to the relaxation times' result was taken from a mesh of 9,261 wavevectors, and the tunnelling between branches was added."], "known_error": "This method missed our pass mark against measurements at 300 K. For 11 impurities that give few free carriers, r²SCAN's added thermal resistivity is typically off by a factor of 1.6, either way, where the mark was 1.5. The worst three are off by 2.5 to 3, and the conductivity itself typically by 22%. Of 21 pairs of their samples that differ clearly, 15 are in the right order. A twelfth impurity gave no result. No interstitial is in that check. The change in the force constants is cut off beyond the nearest atoms, in every method alike. Against r²SCAN's own forces for a frozen sound wave, on ten dopants, that put the bonds' part of the scattering off by about 10% in the middle of the acoustic band, and by a typical factor of 1.5 (2.7 at worst) at the lowest frequencies tested, either way. Against published calculations of 12 defects, r²SCAN's added resistivity is within 40% for nine. For three shallow dopants it's about two to four times smaller than theirs, which we haven't explained."}, "results": {"r²SCAN": {"mean_conductivity_at_300_K_W_per_m_K": {"pure": 43.2, "1e17 per cm³": 43.1, "1e18 per cm³": 42.4, "1e19 per cm³": 37.5, "1e20 per cm³": 22.4, "1e21 per cm³": 9.72}, "defects_per_cm3_that_lower_it_by": {"a tenth": 7.1e+18, "half": 1.1e+20}, "with_1e20_defects_per_cm3": {"fall_at_300_K_percent": 48, "added_thermal_resistivity_at_300_K_m_K_per_kW": 21, "conductivity_at_300_K_with_part_of_the_scattering_W_per_m_K": {"the change of the bonds alone, as if the guest had no mass": 23.8}, "other_conductivities_W_per_m_K": {"at 200 K": {"pure": 70.5, "with_defects": 30.8}, "at 400 K": {"pure": 30.7, "with_defects": 17.9}, "at 600 K": {"pure": 19.0, "with_defects": 12.8}, "with boundaries that limit free paths to 20 nm, at 300 K": {"pure": 7.19, "with_defects": 4.91}, "with boundaries that limit free paths to 100 nm, at 300 K": {"pure": 16.6, "with_defects": 8.82}, "with boundaries that limit free paths to 1000 nm, at 300 K": {"pure": 31.2, "with_defects": 14.6}}, "below_which_half_of_the_heat_is_carried_by_relaxation_times_at_300_K": {"frequency_THz": {"pure": 1.8}, "free_path_nm": {"pure": 190}}, "mean_scattering_rates_of_phonons_at_300_K_per_ns": {"0.5 THz": {"by_the_defects": 0.057, "by_their_bonds_alone": 0.034, "in_the_pure_crystal": 2.2}, "1 THz": {"by_the_defects": 1.4, "by_their_bonds_alone": 0.77, "in_the_pure_crystal": 4.8}, "1.5 THz": {"by_the_defects": 19, "by_their_bonds_alone": 14, "in_the_pure_crystal": 9.0}, "2 THz": {"by_the_defects": 130, "by_their_bonds_alone": 120, "in_the_pure_crystal": 30}, "3 THz": {"by_the_defects": 100, "by_their_bonds_alone": 99, "in_the_pure_crystal": 49}, "4 THz": {"by_the_defects": 96, "by_their_bonds_alone": 67, "in_the_pure_crystal": 85}}}, "lowest_resonance": {"frequency_THz": 3.6}, "the_guest's_neighbours": [{"to": "4 Ga", "distance_Å": 2.56, "stretching_constant_eV_per_Å2": 5.0}, {"to": "6 As", "distance_Å": 2.87, "stretching_constant_eV_per_Å2": 2.6}], "principal_stiffnesses_against_moving_that_atom_alone_eV_per_Å2": {"Mo": [11.0, 11.0, 11.0]}}, "HSE06": {"mean_conductivity_at_300_K_W_per_m_K": {"pure": 46.9, "1e17 per cm³": 46.8, "1e18 per cm³": 46.2, "1e19 per cm³": 40.9, "1e20 per cm³": 24.6, "1e21 per cm³": 10.7}, "defects_per_cm3_that_lower_it_by": {"a tenth": 7.4e+18, "half": 1.2e+20}, "with_1e20_defects_per_cm3": {"fall_at_300_K_percent": 48, "added_thermal_resistivity_at_300_K_m_K_per_kW": 19, "conductivity_at_300_K_with_part_of_the_scattering_W_per_m_K": {"the change of the bonds alone, as if the guest had no mass": 26.5}, "other_conductivities_W_per_m_K": {"at 200 K": {"pure": 76.5, "with_defects": 33.9}, "at 400 K": {"pure": 33.4, "with_defects": 19.6}, "at 600 K": {"pure": 20.8, "with_defects": 14.1}, "with boundaries that limit free paths to 20 nm, at 300 K": {"pure": 7.42, "with_defects": 5.1}, "with boundaries that limit free paths to 100 nm, at 300 K": {"pure": 17.3, "with_defects": 9.28}, "with boundaries that limit free paths to 1000 nm, at 300 K": {"pure": 33.3, "with_defects": 15.8}}, "below_which_half_of_the_heat_is_carried_by_relaxation_times_at_300_K": {"frequency_THz": {"pure": 1.8}, "free_path_nm": {"pure": 220}}, "mean_scattering_rates_of_phonons_at_300_K_per_ns": {"0.5 THz": {"by_the_defects": 0.048, "by_their_bonds_alone": 0.026, "in_the_pure_crystal": 1.9}, "1 THz": {"by_the_defects": 1.1, "by_their_bonds_alone": 0.59, "in_the_pure_crystal": 4.4}, "1.5 THz": {"by_the_defects": 13, "by_their_bonds_alone": 8.9, "in_the_pure_crystal": 7.9}, "2 THz": {"by_the_defects": 120, "by_their_bonds_alone": 110, "in_the_pure_crystal": 27}, "3 THz": {"by_the_defects": 100, "by_their_bonds_alone": 100, "in_the_pure_crystal": 50}, "4 THz": {"by_the_defects": 130, "by_their_bonds_alone": 52, "in_the_pure_crystal": 70}}}, "lowest_resonance": {"frequency_THz": 3.7}, "the_guest's_neighbours": [{"to": "4 Ga", "distance_Å": 2.56, "stretching_constant_eV_per_Å2": 4.9}, {"to": "6 As", "distance_Å": 2.85, "stretching_constant_eV_per_Å2": 2.8}], "principal_stiffnesses_against_moving_that_atom_alone_eV_per_Å2": {"Mo": [11.6, 11.6, 11.6]}}, "PBEsol": {"mean_conductivity_at_300_K_W_per_m_K": {"pure": 36.9, "1e17 per cm³": 36.8, "1e18 per cm³": 36.1, "1e19 per cm³": 31.2, "1e20 per cm³": 19.2, "1e21 per cm³": 8.79}, "defects_per_cm3_that_lower_it_by": {"a tenth": 5.4e+18, "half": 1.1e+20}, "with_1e20_defects_per_cm3": {"fall_at_300_K_percent": 48, "added_thermal_resistivity_at_300_K_m_K_per_kW": 25, "conductivity_at_300_K_with_part_of_the_scattering_W_per_m_K": {"the change of the bonds alone, as if the guest had no mass": 20.2}, "other_conductivities_W_per_m_K": {"at 200 K": {"pure": 61.0, "with_defects": 26.8}, "at 400 K": {"pure": 26.2, "with_defects": 15.2}, "at 600 K": {"pure": 16.1, "with_defects": 10.7}, "with boundaries that limit free paths to 20 nm, at 300 K": {"pure": 6.14, "with_defects": 4.2}, "with boundaries that limit free paths to 100 nm, at 300 K": {"pure": 13.6, "with_defects": 7.25}, "with boundaries that limit free paths to 1000 nm, at 300 K": {"pure": 25.8, "with_defects": 11.9}}, "below_which_half_of_the_heat_is_carried_by_relaxation_times_at_300_K": {"frequency_THz": {"pure": 1.6}, "free_path_nm": {"pure": 250}}, "mean_scattering_rates_of_phonons_at_300_K_per_ns": {"0.5 THz": {"by_the_defects": 0.08, "by_their_bonds_alone": 0.05, "in_the_pure_crystal": 1.9}, "1 THz": {"by_the_defects": 2.4, "by_their_bonds_alone": 1.5, "in_the_pure_crystal": 5.0}, "1.5 THz": {"by_the_defects": 130, "by_their_bonds_alone": 120, "in_the_pure_crystal": 11}, "2 THz": {"by_the_defects": 110, "by_their_bonds_alone": 100, "in_the_pure_crystal": 44}, "3 THz": {"by_the_defects": 89, "by_their_bonds_alone": 86, "in_the_pure_crystal": 70}, "4 THz": {"by_the_defects": 65, "by_their_bonds_alone": 79, "in_the_pure_crystal": 130}}}, "lowest_resonance": {"frequency_THz": 1.6}, "the_guest's_neighbours": [{"to": "4 Ga", "distance_Å": 2.58, "stretching_constant_eV_per_Å2": 4.7}, {"to": "6 As", "distance_Å": 2.84, "stretching_constant_eV_per_Å2": 2.4}], "principal_stiffnesses_against_moving_that_atom_alone_eV_per_Å2": {"Mo": [10.2, 10.2, 10.2]}}}, "agreement": "At 300 K, 1e20 of these defects per cm³ lower the mean conductivity by 48% in r²SCAN, 48% in HSE06 and 48% in PBEsol. So the methods roughly agree on the added resistivity, whose largest value is 1.30 times the smallest. The lowest resonance is at 3.6 THz in r²SCAN, 3.7 THz in HSE06 and 1.6 THz in PBEsol.", "structure": {"host": {"cell_in_Å": {"r²SCAN": {"a": 5.672}, "HSE06": {"a": 5.667}, "PBEsol": {"a": 5.683}}, "sites_in_r²SCAN": [["Ga", "4a", 0.0, 0.0, 0.0], ["As", "4c", 0.25, 0.25, 0.25]], "starting_structure": "a measured one from the Crystallography Open Database"}, "the_guest's_place_in_r²SCAN_as_fractions_of_the_cell": [0.249, 0.249, 0.751], "nearby_atoms_in_r²SCAN_in_Å_from_the_guest_with_x_along_a_and_y_in_the_plane_of_a_and_b": [["Mo", 0.0, 0.0, 0.0], ["Ga", -1.47, -1.47, 1.47], ["Ga", 1.48, 1.48, 1.48], ["Ga", -1.48, 1.48, -1.48], ["Ga", 1.48, -1.48, -1.48], ["As", 0.01, 0.01, 2.86], ["As", -2.86, 0.01, -0.01], ["As", 0.01, -2.86, -0.01], ["As", 0.0, 2.87, 0.0], ["As", 2.87, 0.0, 0.0], ["As", 0.0, 0.0, -2.87]]}, "notes": {"on all the methods": ["These values are for this defect alone, spread at random, with no clusters or precipitates. The higher concentrations may be far more than the crystal can dissolve.", "Spin–orbit coupling is left out.", "In r²SCAN, the added resistivity at 1e20 per cm³ changes by 1.1% without the finest mesh of wavevectors, by relaxation times.", "In the small supercell, one k-point leaves a force of up to 0.13 eV/Å in r²SCAN on the structure that was relaxed with several. So the defect feels its periodic images strongly there, and the other methods' differences from r²SCAN are less sure.", "The pure crystal's own force constants and scattering rates were calculated once beforehand, in 113 core-hours, which the runs below leave out."], "on PBEsol": ["Force constants that should be equal differ from their mean by up to 0.40 eV/Å², or 3.9% of a host atom's stiffness, so they are rough."]}, "run_times": ["r²SCAN relaxation in VASP, 2 runs (65 to 217 atoms): 413 to 886 s each on 32 vCPUs (AMD EPYC, Intel Xeon).", "r²SCAN relaxation in VASP (65 atoms): 80 s on 16 vCPUs (Intel Xeon).", "r²SCAN force constants in VASP (65 atoms): 843 s on 16 vCPUs (Intel Xeon).", "the change in the force constants, and the supercell's stability, 4 runs: 1 to 2 s each on 4 vCPUs (AMD EPYC).", "r²SCAN force constants in VASP, 3 runs (217 atoms): 1,275 to 1,873 s each on 32 vCPUs (AMD EPYC).", "the T-matrix, and the Boltzmann equation in phono3py, 3 runs: 406 to 586 s each on 16 vCPUs (AMD EPYC).", "the scattering's phase shifts, for any resonances, 3 runs: 73 to 76 s each on 16 vCPUs (Intel Xeon).", "HSE06 relaxation in VASP (65 atoms): 446 s on 16 vCPUs (AMD EPYC).", "HSE06 force constants in VASP (65 atoms): 2,229 s on 16 vCPUs (Intel Xeon).", "PBEsol relaxation in VASP (65 atoms): 67 s on 16 vCPUs (AMD EPYC).", "PBEsol force constants in VASP (65 atoms): 277 s on 16 vCPUs (Intel Xeon)."]}